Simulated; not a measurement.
{"formula": "RbK3Os2O6", "space_group": "P-3", "property": "Mössbauer parameters", "of": {"nucleus": "189Os"}, "method": {"name": "r²SCAN", "program": "dft", "known_error": "These runs use the DFT code's usual PAW data, as the ground state did."}, "notes": ["The parameters are for atoms at rest. Velocities are for the γ ray of 36.2 keV. The coupling is eQVzz, for the ground level's tabulated quadrupole moment Q of +860 mb (Stone, IAEA, INDC(NDS)-0833, 2021).", "The hyperfine field rests on the calculated magnetic order, leaves out its orbital and dipolar parts, which can be as large, and isn't given as a value. It has hardly been tested at this nucleus, and may be several times off.", "The isomer shift is against a source of ¹⁸⁹Ir, from the density at the nucleus by a straight line that is fitted to the measured shifts of 5 sites. So few sites, none of them in an alloy, make the known error itself unsure, and three of them are complex ions, which we calculated in salts of our own choice. We haven't compared this nucleus's calculated couplings with measured ones.", "Spin–orbit coupling is left out, which can move the gradients at and beside Os. In our tests it moved some heavy elements' by next to nothing, and Bi's in Bi₂Se₃ by over half.", "The gradients are those of the magnetic state, whose order, uneven filling of the orbitals or slight distortion can give a site a gradient or an asymmetry that the structure's symmetry forbids.", "The gradient at Os depends on how its open d shell is filled, which spin–orbit coupling, left out here, can change. In our tests on four salts of Fe with nearly degenerate d orbitals, the splittings were mostly 1.6 to 3 times too large.", "The remaining notes are on the crystal's structure and ground state.", "With spin–orbit coupling a gap in r²SCAN is usually too narrow, so it needn't be nearer the real one than the gap without.", "The magnetic orders were compared without spin–orbit coupling, which is strong on Os, and can change which is lowest.", "r²SCAN can choose the wrong magnetic order, or give one to a crystal that really has none."], "caution": "The crystal's structure or ground state is in some doubt; see the notes after the results.", "values": {"sites": {"Os": {"isomer_shift_mm_per_s": -2.72, "quadrupole_coupling_mm_per_s": 4.67, "Vzz_1e21_V_per_m2": 6.56, "asymmetry": 0, "Vzz_axis": "along c", "contact_hyperfine_field_T": null}}}, "structure": {"cell": {"a": 6.469, "c": 7.372}, "sites": [["Rb", "1a", 0, 0, 0], ["K", "1b", 0, 0, 0.5], ["K", "2d", "1/3", "2/3", 0.2537], ["Os", "2d", "1/3", "2/3", 0.7405], ["O", "6g", 0.0968, 0.3645, 0.7383]], "relaxed_in": "r²SCAN", "starting_structure": "a calculated one, made by putting other elements into a structure from the Materials Project or the Crystallography Open Database and relaxing it with the learned potential PET-OMat"}, "ground_state": {"method": "r²SCAN", "program": "dft", "energy_above_hull_meV_per_atom": 49, "magnetic_order": "antiferromagnetic"}, "notes_on_the_results": {"notes": ["At Os the calculation gives a contact hyperfine field of size 11.5 T.", "By Löwdin's projections in the DFT code, Os's d orbitals hold 6.06 electrons, and dxy + dx²−y² − (dxz + dyz)/2 − dz² is −1.09, with z along the axis of Vzz. These counts move charge from anions to cations, so they compare only between sites with like neighbours, and to about 0.03 electron. A positive imbalance makes Vzz more positive, but uneven p orbitals, which aren't counted, often outweigh it.", "The remaining notes are on the crystal's structure and ground state.", "Without a U, the gap in r²SCAN of a compound with moments on an open d shell can be several times too narrow."]}, "run_times": {"this_property": ["r²SCAN single point with electric field gradients (12 atoms, 144 k-points, spin-polarised): 58 s on 4 vCPUs (Intel Xeon).", "r²SCAN single point (12 atoms, 144 k-points, spin-polarised): 17 s on 16 vCPUs (Intel Xeon).", "Together these used 8.4 vCPU-minutes."]}}